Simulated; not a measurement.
{"formula": "Os", "space_group": "P6_3/mmc", "property": "sound speeds, the Debye temperature, and rough estimates of the thermal conductivity", "method": {"name": "Christoffel's equation for sound, starting from the crystal as relaxed in OFR2", "program": "VASP 6.6.1", "run_in": "OFR2", "by_quantity": ["Debye temperature, longitudinal speed of sound, transverse speed of sound: OFR2, from the elastic constants"], "in_general": "The elastic constants, from strained cells in the ground state's own method, give the speeds and the Debye temperature. Cahill's model gives the conductivity of a glass, and Slack's formula a rough one for the crystal, with no scattering calculated and the anharmonicity guessed from Poisson's ratio. In our test on 51 measured crystals, with r²SCAN's elastic constants, Slack's was typically off by a factor of 2.6, either way. The ground state's own program gives the stresses. Our own scripts fit the elastic constants to them, and apply the published formulas."}, "values": {"longitudinal_sound_speed_of_a_polycrystal_in_km/s": 5.94, "shear_sound_speed_of_a_polycrystal_in_km/s": 3.48, "Debye_mean_of_the_sound_speeds_in_km/s": 3.86, "highest_sound_speed_in_any_direction_in_km/s": 6.23, "lowest_sound_speed_in_any_direction_in_km/s": 3.43, "acoustic_impedance_of_a_polycrystal_in_MRayl": 134.7, "Debye_temperature_from_the_elastic_constants_in_K": 478, "least_lattice_thermal_conductivity_at_300_K_by_Cahill's_model_in_W/(m_K)": 1.07, "lattice_thermal_conductivity_at_300_K_by_Slack's_formula_in_W/(m_K)": null}, "structure": {"cell": {"a": 2.73, "c": 4.31}, "sites": [["Os", "2c", "1/3", "2/3", 0.25]], "relaxed_in": "OFR2", "starting_structure": "a measured one from the Crystallography Open Database"}, "notes_on_the_results": {"notes": ["Sound, from the elastic constants by VASP's OFR2: in a polycrystal 5.94 km/s lengthwise and 3.48 in shear, from a bulk modulus of 433 GPa, a shear modulus of 275 GPa and a density of 22.70 g/cm³. Its acoustic impedance is 134.7 MRayl.", "The three waves' speeds in km/s are 5.88, 3.45 and 3.43 along a; 6.23, 3.43 and 3.43 along c. Over all directions they range from 3.43 to 6.23.", "Debye temperature: 478 K, from a mean speed of 3.86 km/s, which is over the single crystal's directions and weights the slowest waves most.", "Cahill's model gives 1.07 W/(m K) at 300 K for the conductivity that its lattice would have as a glass, which is roughly the least that it could have.", "In OFR2 it is a metal, whose electrons carry and scatter heat, so Slack's estimate is left out."]}, "run_times": {"this_calculation": ["The learned potential PET-OMat, finite-difference Hessian to precondition DFT's relaxation, 4 runs (2 atoms): 1 to 10 s each on 4 vCPUs (AMD EPYC), summing to 21 s.", "VASP, OFR2 relaxation in a fixed cell for the elastic constants, 2 runs (2 atoms, 17,100 k-points, 1 step): 97 s to 2.7 min each on 16 vCPUs (AMD EPYC).", "VASP, OFR2 relaxation in a fixed cell for the elastic constants, 2 runs (2 atoms, 17,100 k-points, 2 steps): 7.0 to 7.5 min each on 32 vCPUs (AMD EPYC).", "Together these used 8.9 vCPU-hours."]}}